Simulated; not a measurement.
{"material": "amorphous SiO₂/largely crystalline HfO₂ with an oxide layer of 50% Al and 50% Ca, at 3.6×10¹⁴ cations/cm²", "family": "thinner and thicker dipole layers between amorphous silica and largely crystalline hafnia", "design": {"dopant": "Al", "codopant": "Ca", "share": 50, "cations": 4}, "added_cations_1e14_per_cm2": {"Al": 1.81, "Ca": 1.81}, "method": "Learned potentials made this structure. NEP89 quenched the two films, and PET-MAD relaxed them, and then, with every mass set to 25 u, melted the middle of the stack at 5000 K, held it at 3200 K for 4.5 ps, cooled it to 1400 K in 9 ps and then to 100 K, and relaxed it. r²SCAN at 500 eV (PAW, Γ point, dipole correction) then relaxed it for up to 12 steps, towards 0.12 eV/Å. Atoms tagged 0 stayed where the potentials put them, and those tagged 2 moved as one body. The undoped stacks' and crystalline oxides' values were calculated beforehand in the DFT code, with the same PAW files. A threshold shift is the vacuum step of a blank, which is the same stack with a layer of HfO₂, less this stack's. The blank's layer has as many cations as this one. What HSE06 adds to the blank is taken from a blank with eight. No cell was tested for whether bonds still join the silica to the hafnia.", "check_against_measurements": "At this dose the method failed its check. With La, Al and Y, mean shifts from the blank were 0.165 V off, where predicting no shift gives 0.166, though the three came out in the measured order. From the stack with no layer, which wasn't the check's zero, they were 0.05 V off. The measured values were interpolated or scaled from other doses, and the other elements and quantities are unchecked at this one. Measured with Al alone, in other stacks: +40 mV for each 10¹⁴/cm² (Suarez-Segovia et al., IEEE Electron Device Letters), and +0.12 V for 0.56 nm of its oxide (Zheng et al., IEEE Transactions on Electron Devices, 2022). No measured shift was compared for Ca.", "limits": "There is no silicon channel, gate metal or fixed charge, and the layer was put at the interface by hand. The potentials have no explicit long-range electrostatics. PET-MAD's energies favour large dipoles more than r²SCAN's do, so it probably exaggerates differences between layers. The slab's free faces can set its gap. The melt's height is fixed by an assumed volume for each oxide, which the added thickness mostly repeats.", "note": "This is one small glass. Its step scatters from glass to glass by 0.6 to 1.2 V, depending on the layer, so only the mean of many is a prediction. A state's shares are as the DFT code divides it among the atoms, and another division would give other shares.", "zero_of_the_shifts": "The blank only adds HfO₂ to HfO₂, which should shift nothing, yet its vacuum step lies 0.21 ± 0.05 V from that of the stack with no layer, for an unknown cause. So the zero of these shifts is unsure by about that much, and those from the blank were mostly more negative than the measured ones.", "threshold_shift_of_all_cells_V": {"mean": -0.305, "standard_error": 0.076, "cells": 128, "mean_from_the_stack_with_no_layer": -0.091}, "r2SCAN": {"vacuum_step_hafnia_less_silica_eV": -2.399, "slab_gap_eV": 3.261, "highest_filled_state_shares": {"Si": 0.04, "O": 0.94, "Hf": 0.0, "Ca": 0.02, "Al": 0.0}, "lowest_empty_state_shares": {"Si": 0.0, "O": 0.39, "Hf": 0.61, "Ca": 0.0, "Al": 0.0}, "threshold_shift_V": 0.841, "largest_force_left_eV_per_angstrom": 0.088, "dopants": {"Al": {"effective_coordination_number": 4.75, "oxygen_bond_angstrom": 1.831, "share_of_its_oxygens_on_Si": 0.4, "share_of_its_oxygens_on_Hf": 0.7}, "Ca": {"effective_coordination_number": 3.95, "oxygen_bond_angstrom": 2.341, "share_of_its_oxygens_on_Si": 0.62, "share_of_its_oxygens_on_Hf": 0.5}}, "Si_O_Si_bridges": 43, "oxygens_on_one_Si": 11, "O_O_bonds": 0}, "structure_from_the_learned_potentials": {"cell_angstrom": [10.5, 10.5, 28.0], "elements": "Si O Si O Si O Si Si O O O Si O Si O O O Si O O O O Si O Si O O O O Si O O O O O O Si Si Si Si Si O O O O O Si O O O O O O O O O Si O O O Si Si O O O Si O Si O O Si Si O O Hf Hf O O Hf O Hf O O O O Hf Hf O Hf O Hf O O Hf O O O O O Hf O Hf O O O O Hf O O O O Hf O O Hf O O Hf Hf O O Hf O Hf Hf O Hf O O O Hf O O O Hf O O O O O O Hf Hf O Ca Al O Al O O O O Ca", "tags": "010100001111110111111101100110010010111010000111100000100001010011010010121221122121122112221112211121211111221211112211122212121221221222121222111111111", "positions_angstrom": [[3.743, 9.258, 7.488], [4.599, 1.465, 11.29], [0.996, 9.025, 6.647], [3.869, 10.396, 16.81], [5.669, 6.847, 7.654], [3.729, 0.395, 7.702], [1.188, 6.043, 6.327], [9.689, 3.949, 6.096], [7.089, 9.115, 12.907], [1.483, 1.283, 15.822], [7.161, 4.778, 10.336], [8.709, 1.241, 9.489], [1.608, 7.36, 10.573], [1.515, 1.858, 11.689], [6.398, 7.084, 9.079], [4.002, 3.976, 10.935], [3.915, 1.062, 14.726], [4.421, 4.227, 12.459], [0.36, 4.686, 10.147], [8.945, 10.425, 10.387], [7.271, 2.797, 12.401], [9.081, 4.518, 11.998], [3.985, 4.706, 6.449], [5.73, 8.94, 15.238], [2.741, 0.275, 15.5], [5.349, 4.508, 5.523], [6.988, 3.467, 7.357], [8.784, 2.627, 10.295], [9.937, 2.558, 16.836], [10.188, 5.199, 8.762], [9.614, 4.097, 7.723], [0.121, 1.016, 12.024], [8.946, 6.193, 9.046], [3.477, 3.138, 6.687], [0.988, 3.294, 12.296], [4.702, 2.614, 8.769], [4.172, 1.246, 12.979], [8.269, 8.123, 12.461], [3.938, 2.476, 10.244], [4.295, 1.884, 7.384], [7.957, 3.654, 11.224], [2.595, 9.152, 6.339], [4.532, 5.652, 7.699], [8.241, 4.316, 5.39], [0.747, 9.041, 8.257], [2.291, 2.112, 10.268], [0.173, 4.611, 11.748], [7.896, 7.3, 11.138], [9.706, 8.927, 12.298], [8.18, 1.117, 6.352], [0.695, 7.567, 5.98], [9.844, 1.242, 8.362], [0.072, 10.287, 6.158], [0.232, 5.026, 5.51], [1.169, 9.821, 10.575], [2.716, 5.594, 5.924], [6.854, 4.629, 6.205], [5.634, 1.477, 6.572], [7.288, 1.22, 8.763], [4.778, 7.674, 13.289], [9.772, 1.103, 6.71], [5.625, 9.033, 13.616], [5.046, 8.304, 7.152], [3.22, 8.6, 8.881], [8.372, 7.07, 13.676], [7.575, 6.315, 9.905], [6.85, 6.189, 6.715], [1.695, 8.572, 9.563], [0.929, 5.877, 7.938], [10.278, 2.436, 5.912], [10.248, 10.09, 11.29], [7.044, 1.832, 7.267], [4.458, 4.943, 18.982], [3.118, 3.122, 20.597], [5.658, 1.362, 16.951], [1.87, 6.613, 22.183], [5.973, 4.868, 22.607], [3.509, 5.315, 13.279], [2.908, 10.361, 18.61], [0.723, 4.864, 22.61], [1.87, 3.116, 22.183], [2.063, 9.35, 15.194], [8.368, 3.115, 20.597], [6.636, 2.062, 15.385], [4.857, 10.258, 12.96], [9.782, 8.364, 21.079], [7.12, 3.116, 22.184], [4.125, 6.628, 16.874], [3.168, 3.177, 18.509], [0.725, 8.364, 22.603], [4.532, 8.368, 21.079], [5.647, 10.117, 20.794], [4.672, 3.192, 17.07], [5.576, 5.116, 17.236], [2.016, 4.69, 18.115], [0.725, 1.366, 22.606], [8.367, 6.619, 20.597], [9.688, 1.235, 18.952], [1.846, 1.701, 18.433], [5.259, 8.412, 17.082], [3.166, 4.869, 22.555], [8.527, 6.488, 18.268], [0.396, 6.612, 20.794], [2.528, 1.227, 12.755], [4.01, 8.483, 18.816], [5.872, 4.986, 12.741], [8.363, 10.222, 18.352], [9.133, 8.371, 18.857], [0.398, 3.116, 20.793], [3.116, 10.115, 20.595], [0.708, 7.29, 14.805], [9.782, 4.864, 21.08], [9.341, 6.814, 16.485], [7.44, 4.579, 17.682], [6.87, 3.592, 14.18], [1.214, 9.947, 17.764], [8.417, 1.369, 22.555], [1.869, 10.114, 22.18], [0.469, 8.499, 16.396], [4.39, 1.345, 18.937], [6.457, 9.921, 17.688], [9.783, 1.366, 21.079], [5.974, 1.366, 22.609], [7.118, 6.617, 22.182], [8.754, 3.112, 18.315], [3.167, 8.366, 22.554], [2.813, 6.458, 18.45], [3.166, 1.368, 22.548], [6.576, 7.01, 17.731], [8.414, 4.867, 22.552], [4.532, 4.867, 21.08], [9.602, 4.898, 18.975], [8.418, 8.367, 22.555], [8.366, 10.118, 20.598], [9.704, 6.028, 14.547], [5.646, 3.116, 20.795], [3.117, 6.616, 20.597], [5.975, 8.369, 22.606], [7.261, 1.721, 18.104], [0.394, 10.115, 20.793], [4.686, 2.859, 13.332], [4.534, 1.366, 21.078], [7.12, 10.116, 22.184], [5.646, 6.618, 20.792], [10.271, 2.308, 14.61], [0.427, 1.102, 17.387], [5.843, 5.228, 15.218], [5.029, 6.085, 13.883], [8.768, 4.144, 14.666], [1.305, 7.404, 17.775], [9.53, 10.162, 16.716], [0.508, 5.708, 12.871], [2.095, 7.306, 12.793]]}, "structure_after_r2SCAN": {"cell_angstrom": [10.5, 10.5, 28.0], "elements": "Si O Si O Si O Si Si O O O Si O Si O O O Si O O O O Si O Si O O O O Si O O O O O O Si Si Si Si Si O O O O O Si O O O O O O O O O Si O O O Si Si O O O Si O Si O O Si Si O O Hf Hf O O Hf O Hf O O O O Hf Hf O Hf O Hf O O Hf O O O O O Hf O Hf O O O O Hf O O O O Hf O O Hf O O Hf Hf O O Hf O Hf Hf O Hf O O O Hf O O O Hf O O O O O O Hf Hf O Ca Al O Al O O O O Ca", "tags": "010100001111110111111101100110010010111010000111100000100001010011010010121221122121122112221112211121211111221211112211122212121221221222121222111111111", "positions_angstrom": [[3.743, 9.258, 7.488], [4.724, 1.718, 11.286], [0.996, 9.025, 6.647], [4.284, 10.849, 16.794], [5.669, 6.847, 7.654], [3.729, 0.395, 7.702], [1.188, 6.043, 6.327], [9.689, 3.949, 6.096], [7.234, 9.341, 12.767], [1.881, 1.716, 15.825], [7.159, 4.834, 10.315], [8.715, 1.315, 9.487], [1.604, 7.396, 10.556], [1.628, 2.065, 11.755], [6.398, 7.084, 9.079], [4.139, 4.21, 10.874], [4.273, 1.449, 14.696], [4.631, 4.513, 12.374], [0.417, 4.747, 10.147], [9.022, 10.567, 10.452], [7.431, 2.97, 12.434], [9.124, 4.727, 11.917], [3.985, 4.706, 6.449], [6.054, 9.336, 15.16], [3.122, 0.696, 15.502], [5.349, 4.508, 5.523], [6.988, 3.467, 7.357], [8.823, 2.728, 10.245], [10.39, 3.075, 16.834], [10.188, 5.199, 8.762], [9.614, 4.097, 7.723], [0.313, 1.112, 12.032], [8.946, 6.193, 9.046], [3.477, 3.138, 6.687], [0.989, 3.468, 12.356], [4.702, 2.614, 8.769], [4.375, 1.569, 12.964], [8.371, 8.277, 12.384], [4.005, 2.681, 10.246], [4.295, 1.884, 7.384], [8.036, 3.77, 11.183], [2.595, 9.152, 6.339], [4.532, 5.652, 7.699], [8.241, 4.316, 5.39], [0.747, 9.041, 8.257], [2.369, 2.326, 10.327], [0.224, 4.802, 11.75], [7.944, 7.388, 11.118], [9.834, 9.019, 12.233], [8.18, 1.117, 6.352], [0.695, 7.567, 5.98], [9.844, 1.242, 8.362], [0.072, 10.287, 6.158], [0.232, 5.026, 5.51], [1.264, 9.895, 10.529], [2.716, 5.594, 5.924], [6.854, 4.629, 6.205], [5.634, 1.477, 6.572], [7.288, 1.22, 8.763], [4.954, 7.974, 13.318], [9.772, 1.103, 6.71], [5.81, 9.34, 13.548], [5.046, 8.304, 7.152], [3.22, 8.6, 8.881], [8.488, 7.292, 13.667], [7.592, 6.369, 9.91], [6.85, 6.189, 6.715], [1.704, 8.604, 9.548], [0.929, 5.877, 7.938], [10.278, 2.436, 5.912], [10.373, 10.222, 11.274], [7.044, 1.832, 7.267], [4.911, 5.454, 18.94], [3.574, 3.645, 20.553], [6.084, 1.842, 16.97], [2.325, 7.137, 22.139], [6.428, 5.392, 22.563], [3.721, 5.603, 13.203], [3.321, 10.848, 18.575], [1.178, 5.388, 22.566], [2.326, 3.639, 22.139], [2.448, 9.763, 15.238], [8.823, 3.639, 20.553], [6.994, 2.528, 15.381], [4.992, 10.54, 12.926], [10.237, 8.887, 21.035], [7.575, 3.64, 22.14], [4.554, 7.114, 16.827], [3.602, 3.684, 18.465], [1.181, 8.888, 22.559], [4.988, 8.891, 21.035], [6.102, 10.641, 20.75], [5.102, 3.683, 17.054], [6.006, 5.606, 17.173], [2.457, 5.198, 18.097], [1.18, 1.89, 22.562], [8.822, 7.143, 20.552], [10.136, 1.743, 18.916], [2.293, 2.197, 18.398], [5.673, 8.902, 17.029], [3.621, 5.393, 22.511], [8.924, 6.998, 18.255], [0.851, 7.136, 20.75], [2.697, 1.567, 12.84], [4.45, 8.979, 18.791], [6.078, 5.295, 12.662], [8.8, 10.733, 18.299], [9.574, 8.884, 18.812], [0.853, 3.64, 20.749], [3.572, 10.639, 20.551], [0.926, 7.797, 14.65], [10.238, 5.388, 21.036], [9.724, 7.303, 16.475], [7.869, 5.082, 17.647], [7.208, 3.998, 14.115], [1.604, 10.418, 17.786], [8.872, 1.893, 22.511], [2.324, 10.638, 22.136], [0.853, 8.976, 16.325], [4.83, 1.842, 18.907], [6.912, 10.398, 17.602], [10.238, 1.89, 21.035], [6.43, 1.89, 22.564], [7.574, 7.14, 22.138], [9.187, 3.634, 18.28], [3.622, 8.89, 22.51], [3.26, 6.966, 18.398], [3.622, 1.892, 22.504], [6.995, 7.494, 17.677], [8.869, 5.391, 22.508], [4.988, 5.391, 21.036], [10.033, 5.416, 18.938], [8.873, 8.89, 22.511], [8.822, 10.641, 20.554], [9.951, 6.458, 14.563], [6.101, 3.64, 20.751], [3.572, 7.14, 20.552], [6.43, 8.893, 22.562], [7.706, 2.212, 18.087], [0.849, 10.639, 20.749], [4.892, 3.18, 13.259], [4.99, 1.89, 21.034], [7.576, 10.64, 22.14], [6.101, 7.142, 20.748], [10.653, 2.736, 14.634], [0.858, 1.588, 17.387], [6.142, 5.6, 15.149], [5.237, 6.374, 13.821], [9.091, 4.539, 14.654], [1.77, 7.875, 17.645], [9.948, 10.683, 16.66], [0.602, 5.913, 12.863], [2.254, 7.483, 12.682]]}, "run_times": ["melt and quench of 2 cells with the learned potential PET-MAD, 64 runs (153 atoms): 3,004 to 7,152 s each on 4 vCPUs (AMD EPYC).", "r²SCAN relaxation, 128 runs (153 atoms): 80 to 699 s each on 16 vCPUs (AMD EPYC, Intel Xeon).", "HSE06 single point, 4 runs (153 atoms): 375 to 753 s each on 16 vCPUs (AMD EPYC, Intel Xeon)."]}